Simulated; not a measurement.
{"formula": "Nb3Br8", "space_group": "R-3m", "property": "the optical frequencies, with the atoms that move in each", "method": {"name": "lattice dynamics at Γ, starting from the crystal as relaxed in revPBE", "program": "our DFT code", "run_in": "revPBE", "as_run": ["Our DFT code calculated the vibrations at Γ by perturbation theory in revPBE, for the relaxed crystal, in its magnetic order."], "in_general": "The harmonic frequencies at the zone centre of the primitive cell are calculated in the ground state's own method and magnetic order, for a metal or an insulator. They leave out the longitudinal shift, anharmonicity and the rest of the zone, so they can't show that a crystal is stable. Against 15 or more crystals' measurements, r²SCAN's and HSE06's highest frequency was typically 2 or 3% off, more if soft. Our DFT code gives the force constants, or VASP the forces on displaced atoms, from which our own scripts take them. The scripts impose the crystal's symmetry and the acoustic sum rule, and find the modes."}, "notes": ["Our DFT code calculated the vibrations at Γ by perturbation theory in revPBE, for the relaxed crystal, in its magnetic order."], "caution": "Some of these results are doubtful; see the notes after them.", "structure": {"cell": {"a": 7.239, "c": 53.132}, "sites": [["Nb", "18h", 0.1341, 0.8659, 0.4129], ["Br", "6c", 0, 0, 0.2271], ["Br", "6c", 0, 0, 0.3755], ["Br", "18h", 0.1658, 0.8342, 0.9474], ["Br", "18h", 0.1631, 0.8369, 0.5537]], "relaxed_in": "revPBE", "starting_structure": "a measured one from the Crystallography Open Database"}, "values": {"lowest_optical_vibration_at_Γ_in_cm⁻¹": 1, "highest_vibration_at_Γ_without_the_longitudinal_shift_in_cm⁻¹": 289}, "notes_on_the_results": {"notes": ["Optical vibrations at Γ in cm⁻¹, each with the element that has the largest share of its kinetic energy: 1 (×2, 70% Br), 4 (70% Br), 60 (×2, 99% Br), 60 (×2, 99% Br), 75 (×2, 90% Br), 76 (×2, 90% Br), 83 (73% Br), 83 (73% Br), 108 (×2, 89% Br), 108 (×2, 89% Br), 108 (97% Br), 108 (97% Br), 113 (100% Br), 113 (100% Br), 119 (×2, 87% Br), 119 (×2, 87% Br), 121 (98% Br), 121 (98% Br), 127 (93% Br), 127 (93% Br), 133 (×2, 93% Br), 133 (×2, 93% Br), 144 (×2, 87% Br), 144 (×2, 87% Br), 157 (97% Br), 157 (97% Br), 160 (×2, 88% Br), 160 (×2, 89% Br), 183 (86% Br), 183 (86% Br), 186 (×2, 56% Nb), 186 (×2, 56% Nb), 199 (71% Nb), 199 (71% Nb), 228 (×2, 77% Nb), 228 (×2, 77% Nb), 254 (82% Nb), 254 (82% Nb), 262 (×2, 70% Nb), 262 (×2, 70% Nb), 287 (60% Nb), 289 (60% Nb). In a polar crystal these are the transverse frequencies.", "The lowest frequency is too near zero to tell whether the crystal would distort, since for such a vibration a real one under 20 cm⁻¹ can't be told from an imaginary one.", "Each element's frequency in cm⁻¹, if one of its atoms moved in every primitive cell, all in step, with the other atoms held, as a root mean square over sites and directions: Nb 204 and Br 135. The root mean square of all the frequencies at Γ, with the three acoustic ones as zero, is 157 cm⁻¹."], "on_the_method": {"caveats": ["The lowest frequency is too near zero to tell whether the crystal would distort, since for such a vibration a real one under 20 cm⁻¹ can't be told from an imaginary one.", "Its layers, chains or molecules are all but unbound in this functional, so its volume probably depends on where the relaxation stopped."]}}, "run_times": {"this_calculation": ["Our DFT code, revPBE DFPT Γ-point phonons with their ground state (22 atoms, 50 k-points, spin-polarised): 75 min on 16 vCPUs (AMD EPYC).", "Our DFT code, revPBE DFPT Γ-point phonons with their ground state (22 atoms, 242 k-points, spin-polarised): 5.7 h on 32 vCPUs (Intel Xeon).", "Together these used 201 vCPU-hours."]}}